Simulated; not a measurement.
{"material": "amorphous SiO₂/largely crystalline HfO₂ with an oxide layer of 75% In and 25% Sr", "family": "dipole layers between amorphous silica and largely crystalline hafnia", "design": {"dopant": "In", "codopant": "Sr", "share": 25}, "added_cations_1e14_per_cm2": {"In": 5.44, "Sr": 1.81}, "method": "Learned potentials made this structure. NEP89 quenched the two films, and PET-MAD relaxed them, and then, with every mass set to 25 u, melted the middle of the stack at 5000 K, held it at 3200 K for 4.5 ps, cooled it to 1400 K in 9 ps and then to 100 K, and relaxed it. r²SCAN at 500 eV (PAW, Γ point, dipole correction) then relaxed it for up to 12 steps, towards 0.12 eV/Å. Atoms tagged 0 stayed where the potentials put them, and those tagged 2 moved as one body. The undoped stacks' and crystalline oxides' values were calculated beforehand in the DFT code, with the same PAW files. A threshold shift is the vacuum step of a blank, which is the same stack with a layer of HfO₂, less this stack's.", "check_against_measurements": "This method missed its check: for six elements, differences between mean shifts were 0.32 V off, where 0.25 was allowed and predicting no change gives 0.44. That supports a large change's direction, and not its size. The other quantities are unchecked. No measured shift was compared for In. Measured with Sr alone, in other stacks: the most negative of five caps of unknown dose (Kirsch et al., Applied Physics Letters, 2008), whose shifts were 0.25 to 0.6 V in size (Sivasubramani et al., VLSI Symposium 2007).", "limits": "There is no silicon channel, gate metal or fixed charge, and the layer was put at the interface by hand. The potentials have no explicit long-range electrostatics. PET-MAD's energies favour large dipoles more than r²SCAN's do, so it probably exaggerates differences between layers. The slab's free faces can set its gap. The melt's height is fixed by an assumed volume for each oxide, which the added thickness mostly repeats.", "note": "This is one small glass. Its step scatters from glass to glass by 0.6 to 1.2 V, depending on the layer, so only the mean of many is a prediction. A state's shares are as the DFT code divides it among the atoms, and another division would give other shares.", "zero_of_the_shifts": "The blank only adds HfO₂ to HfO₂, which should shift nothing, yet its vacuum step lies 0.26 ± 0.05 V from that of the stack with no layer, for an unknown cause. So the zero of these shifts is unsure by about that much, and those from the blank were mostly more negative than the measured ones.", "threshold_shift_of_all_cells_V": {"mean": -0.549, "standard_error": 0.076, "cells": 127, "mean_from_the_stack_with_no_layer": -0.278}, "r2SCAN": {"vacuum_step_hafnia_less_silica_eV": -0.915, "slab_gap_eV": 2.892, "highest_filled_state_shares": {"O": 0.95, "Si": 0.0, "Hf": 0.04, "In": 0.01, "Sr": 0.0}, "lowest_empty_state_shares": {"O": 0.57, "Si": 0.03, "Hf": 0.06, "In": 0.32, "Sr": 0.03}, "threshold_shift_V": -0.775, "largest_force_left_eV_per_angstrom": 0.048, "dopants": {"In": {"effective_coordination_number": 4.54, "oxygen_bond_angstrom": 2.112, "share_of_its_oxygens_on_Si": 0.32, "share_of_its_oxygens_on_Hf": 0.76}, "Sr": {"effective_coordination_number": 4.91, "oxygen_bond_angstrom": 2.55, "share_of_its_oxygens_on_Si": 0.17, "share_of_its_oxygens_on_Hf": 0.75}}, "Si_O_Si_bridges": 43, "oxygens_on_one_Si": 10, "O_O_bonds": 0}, "structure_from_the_learned_potentials": {"cell_angstrom": [10.5, 10.5, 29.0], "elements": "O O O O O O O O O Si O O Si Si O Si Si Si O O O O O O O Si O O O O O Si O O O O O O O O O O Si Si Si O Si O O O Si O O O Si Si O O Si Si Si O Si O Si Si O O Si O Si Si O Hf O O O O O O O Hf Hf O O O Hf Hf O Hf O O O Hf Hf O Hf O O O Hf O O O O O O Hf O O O O Hf O O Hf O Hf Hf O O O O Hf O Hf O O O O O Hf O Hf Hf O Hf Hf O Hf O Hf O O O In O O O O O O Sr O O In In O In In O Sr In", "tags": "1001000100101011101011011101100011011110001100100000001011101111101100002221211212211121211222111111121212112122211111221221121112222212212221221111111111111111111", "positions_angstrom": [[2.263, 1.938, 10.523], [7.977, 2.748, 6.821], [0.426, 9.484, 7.403], [5.427, 7.136, 12.476], [2.584, 2.646, 5.693], [4.185, 0.449, 6.155], [9.515, 9.741, 5.217], [1.6, 5.757, 9.832], [2.039, 4.202, 7.72], [7.746, 1.691, 8.017], [5.501, 8.817, 16.457], [6.371, 1.012, 7.56], [2.587, 0.793, 9.389], [0.568, 9.525, 5.777], [5.486, 4.622, 13.378], [5.4, 5.342, 9.561], [1.42, 5.872, 11.414], [9.56, 9.828, 8.191], [7.441, 8.605, 11.474], [1.297, 8.131, 5.279], [8.545, 5.89, 10.188], [4.224, 0.713, 9.535], [8.597, 4.931, 5.579], [0.192, 9.389, 13.252], [7.649, 2.345, 9.501], [2.684, 1.685, 12.095], [0.085, 3.268, 6.191], [1.429, 2.167, 13.02], [6.028, 6.776, 9.987], [8.351, 9.051, 7.436], [9.152, 0.88, 8.021], [5.559, 10.349, 6.813], [3.937, 2.661, 12.563], [1.973, 7.332, 11.987], [2.138, 6.81, 7.455], [1.809, 9.934, 9.775], [9.364, 9.464, 9.795], [6.499, 2.566, 11.91], [1.046, 6.118, 16.565], [9.245, 4.48, 8.163], [2.243, 1.184, 7.846], [7.773, 6.522, 7.531], [8.905, 5.162, 11.585], [5.984, 7.857, 11.194], [9.147, 3.828, 6.655], [1.614, 5.299, 5.397], [5.23, 3.533, 12.153], [8.038, 7.598, 5.194], [1.598, 0.23, 5.444], [6.657, 4.666, 8.79], [1.607, 3.85, 6.201], [4.051, 5.562, 8.713], [10.165, 6.702, 6.559], [6.602, 9.758, 5.673], [7.88, 2.29, 11.092], [1.216, 6.734, 6.12], [2.981, 0.153, 12.439], [6.552, 6.773, 14.758], [5.25, 9.987, 9.513], [2.69, 1.112, 6.276], [6.872, 5.352, 13.976], [2.307, 4.823, 12.261], [8.056, 9.905, 10.694], [4.889, 8.956, 10.696], [5.311, 7.492, 15.547], [8.066, 5.465, 8.711], [4.968, 4.441, 10.841], [10.174, 7.445, 18.429], [8.619, 6.443, 6.158], [5.19, 9.317, 8.044], [2.451, 5.576, 8.468], [8.099, 9.102, 5.824], [5.602, 3.97, 21.989], [4.132, 7.471, 23.376], [2.836, 2.224, 23.751], [9.323, 2.278, 19.409], [5.278, 9.22, 23.802], [6.921, 5.792, 20.208], [3.092, 3.62, 15.727], [8.131, 3.972, 21.799], [3.65, 2.398, 18.602], [6.718, 5.72, 22.28], [1.467, 2.224, 22.276], [1.756, 2.24, 20.254], [9.307, 5.482, 19.807], [3.724, 5.434, 18.639], [1.469, 9.222, 22.274], [1.736, 3.829, 14.116], [0.03, 2.22, 23.803], [2.905, 0.599, 19.675], [8.875, 3.533, 11.496], [2.837, 9.225, 23.749], [2.835, 5.726, 23.75], [4.132, 0.47, 23.379], [8.049, 3.833, 19.528], [4.853, 7.681, 19.3], [2.733, 3.915, 19.675], [2.495, 5.798, 14.594], [9.193, 4.026, 17.402], [4.754, 6.263, 16.464], [2.856, 5.417, 16.642], [2.882, 7.472, 21.792], [4.498, 10.371, 18.812], [5.276, 5.72, 23.802], [9.627, 9.658, 19.349], [8.086, 5.723, 23.755], [6.87, 2.189, 20.201], [9.238, 3.368, 15.562], [0.352, 3.973, 21.99], [10.444, 4.532, 14.412], [0.353, 7.473, 21.989], [0.03, 9.222, 23.802], [9.382, 7.472, 23.382], [6.578, 4.013, 18.139], [7.561, 4.284, 14.939], [2.251, 2.101, 16.931], [7.3, 7.466, 18.104], [0.645, 9.16, 18.15], [4.13, 3.97, 23.38], [8.132, 0.472, 21.797], [0.857, 9.457, 16.05], [8.088, 2.224, 23.756], [8.133, 7.471, 21.797], [8.301, 0.661, 19.695], [1.729, 5.74, 20.115], [6.719, 2.222, 22.282], [7.118, 9.17, 20.194], [7.231, 0.277, 18.034], [2.508, 8.088, 17.749], [2.881, 0.472, 21.793], [5.604, 0.472, 21.989], [9.384, 0.471, 23.38], [0.353, 0.472, 21.985], [1.467, 5.724, 22.276], [2.984, 7.371, 19.605], [5.278, 2.221, 23.806], [6.72, 9.222, 22.279], [6.071, 9.171, 18.442], [5.606, 7.471, 21.988], [9.382, 3.971, 23.383], [8.087, 9.224, 23.754], [8.503, 7.403, 19.691], [2.879, 3.972, 21.795], [0.029, 5.722, 23.804], [1.908, 9.19, 20.017], [1.522, 9.41, 11.702], [10.381, 5.768, 11.918], [7.913, 5.69, 12.752], [3.538, 0.862, 16.061], [1.675, 3.951, 17.93], [1.606, 0.552, 18.126], [4.012, 8.034, 14.664], [5.698, 1.952, 17.34], [6.807, 10.379, 9.782], [0.796, 2.318, 15.572], [3.662, 6.531, 13.11], [3.163, 9.377, 16.132], [8.44, 0.79, 11.504], [5.827, 5.897, 18.402], [0.046, 0.45, 14.586], [8.866, 1.497, 15.069], [0.248, 7.123, 14.525], [0.07, 5.371, 18.214]]}, "structure_after_r2SCAN": {"cell_angstrom": [10.5, 10.5, 29.0], "elements": "O O O O O O O O O Si O O Si Si O Si Si Si O O O O O O O Si O O O O O Si O O O O O O O O O O Si Si Si O Si O O O Si O O O Si Si O O Si Si Si O Si O Si Si O O Si O Si Si O Hf O O O O O O O Hf Hf O O O Hf Hf O Hf O O O Hf Hf O Hf O O O Hf O O O O O O Hf O O O O Hf O O Hf O Hf Hf O O O O Hf O Hf O O O O O Hf O Hf Hf O Hf Hf O Hf O Hf O O O In O O O O O O Sr O O In In O In In O Sr In", "tags": "1001000100101011101011011101100011011110001100100000001011101111101100002221211212211121211222111111121212112122211111221221121112222212212221221111111111111111111", "positions_angstrom": [[2.334, 1.981, 10.511], [7.977, 2.748, 6.821], [0.426, 9.484, 7.403], [5.496, 7.155, 12.504], [2.584, 2.646, 5.693], [4.185, 0.449, 6.155], [9.515, 9.741, 5.217], [1.653, 5.743, 9.864], [2.039, 4.202, 7.72], [7.746, 1.691, 8.017], [5.704, 8.655, 16.587], [6.371, 1.012, 7.56], [2.609, 0.808, 9.395], [0.568, 9.525, 5.777], [5.59, 4.596, 13.418], [5.406, 5.361, 9.562], [1.505, 5.839, 11.46], [9.56, 9.828, 8.191], [7.466, 8.616, 11.472], [1.297, 8.131, 5.279], [8.57, 5.882, 10.187], [4.248, 0.718, 9.51], [8.597, 4.931, 5.579], [0.434, 9.308, 13.385], [7.658, 2.357, 9.491], [2.787, 1.695, 12.069], [0.085, 3.268, 6.191], [1.559, 2.13, 13.035], [6.041, 6.792, 9.985], [8.351, 9.051, 7.436], [9.152, 0.88, 8.021], [5.559, 10.349, 6.813], [4.043, 2.664, 12.555], [2.1, 7.283, 12.034], [2.138, 6.81, 7.455], [1.822, 9.966, 9.82], [9.37, 9.454, 9.782], [6.607, 2.616, 11.913], [1.279, 5.978, 16.663], [9.245, 4.48, 8.163], [2.243, 1.184, 7.846], [7.773, 6.522, 7.531], [8.99, 5.146, 11.566], [6.011, 7.867, 11.203], [9.147, 3.828, 6.655], [1.614, 5.299, 5.397], [5.322, 3.553, 12.158], [8.038, 7.598, 5.194], [1.598, 0.23, 5.444], [6.657, 4.666, 8.79], [1.607, 3.85, 6.201], [4.051, 5.562, 8.713], [10.165, 6.702, 6.559], [6.602, 9.758, 5.673], [7.96, 2.301, 11.069], [1.216, 6.734, 6.12], [3.146, 0.168, 12.365], [6.692, 6.68, 14.789], [5.263, 9.984, 9.516], [2.69, 1.112, 6.276], [7.006, 5.266, 14.006], [2.358, 4.782, 12.325], [8.072, 9.908, 10.683], [4.905, 8.953, 10.698], [5.477, 7.354, 15.65], [8.066, 5.465, 8.711], [5.017, 4.483, 10.873], [10.423, 7.257, 18.613], [8.619, 6.443, 6.158], [5.19, 9.317, 8.044], [2.451, 5.576, 8.468], [8.099, 9.102, 5.824], [5.89, 3.793, 22.137], [4.421, 7.294, 23.525], [3.125, 2.047, 23.9], [9.538, 2.098, 19.47], [5.567, 9.044, 23.95], [7.171, 5.624, 20.338], [3.252, 3.462, 15.851], [8.42, 3.795, 21.947], [3.846, 2.216, 18.707], [7.007, 5.544, 22.428], [1.756, 2.047, 22.425], [2.007, 2.067, 20.397], [9.543, 5.272, 19.898], [3.964, 5.24, 18.742], [1.757, 9.046, 22.422], [1.906, 3.711, 14.205], [0.318, 2.043, 23.951], [3.125, 0.426, 19.803], [8.998, 3.517, 11.434], [3.126, 9.048, 23.897], [3.124, 5.55, 23.899], [4.42, 0.294, 23.527], [8.274, 3.642, 19.66], [5.083, 7.481, 19.445], [2.967, 3.746, 19.81], [2.726, 5.627, 14.684], [9.376, 3.876, 17.425], [4.978, 6.103, 16.567], [3.076, 5.26, 16.756], [3.17, 7.296, 21.94], [4.692, 10.174, 18.892], [5.565, 5.543, 23.95], [9.853, 9.496, 19.487], [8.375, 5.546, 23.904], [7.118, 2.011, 20.355], [9.383, 3.253, 15.592], [0.64, 3.796, 22.138], [10.622, 4.429, 14.503], [0.641, 7.296, 22.137], [0.319, 9.045, 23.95], [9.671, 7.295, 23.53], [6.79, 3.816, 18.282], [7.712, 4.185, 14.944], [2.41, 1.955, 17.056], [7.54, 7.288, 18.228], [0.857, 8.987, 18.303], [4.419, 3.793, 23.528], [8.421, 0.295, 21.946], [1.009, 9.287, 16.206], [8.377, 2.047, 23.905], [8.422, 7.294, 21.946], [8.522, 0.483, 19.827], [2.0, 5.565, 20.269], [7.008, 2.046, 22.43], [7.351, 8.986, 20.328], [7.429, 0.095, 18.178], [2.726, 7.916, 17.893], [3.17, 0.296, 21.941], [5.892, 0.296, 22.138], [9.673, 0.294, 23.529], [0.642, 0.295, 22.134], [1.756, 5.547, 22.424], [3.213, 7.198, 19.758], [5.567, 2.044, 23.955], [7.008, 9.045, 22.427], [6.294, 8.978, 18.586], [5.894, 7.294, 22.137], [9.67, 3.795, 23.532], [8.376, 9.048, 23.903], [8.729, 7.201, 19.838], [3.168, 3.796, 21.944], [0.318, 5.546, 23.952], [2.144, 9.018, 20.163], [1.68, 9.377, 11.761], [10.45, 5.764, 11.922], [7.99, 5.61, 12.748], [3.709, 0.72, 16.19], [1.876, 3.79, 18.075], [1.818, 0.379, 18.258], [4.154, 7.901, 14.813], [5.892, 1.754, 17.43], [6.819, 10.382, 9.777], [0.971, 2.163, 15.65], [3.784, 6.458, 13.182], [3.385, 9.238, 16.345], [8.483, 0.793, 11.478], [6.06, 5.714, 18.524], [0.185, 0.285, 14.782], [9.003, 1.363, 15.184], [0.499, 7.05, 14.654], [0.259, 5.19, 18.265]]}, "run_times": ["melt and quench of 2 cells with the learned potential PET-MAD, 64 runs (163 atoms): 2,027 to 4,912 s each on 4 vCPUs (AMD EPYC, Intel Xeon).", "r²SCAN relaxation, 127 runs (163 atoms): 136 to 1,043 s each on 16 vCPUs (AMD EPYC, Intel Xeon).", "HSE06 single point, 4 runs (163 atoms): 420 to 833 s each on 16 vCPUs (AMD EPYC, Intel Xeon)."]}